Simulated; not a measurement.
{"formula": "InAlN2", "space_group": "Pmc2_1", "property": "point defect", "of": {"defect": "C on N's site", "site": ["N", "2a", 0, 0.1893, 0.5937]}, "method": {"name": "HSE06 supercell at one k-point, with the atoms held where r²SCAN left them after a search in PBEsol, and corrected for its size", "program": "VASP 6.6.1, with our DFT code for the band gap and the permittivities, and pydefect 0.10.1 for the correction", "known_error": "Only two deep acceptors' levels were checked, which were 0.06 and 0.13 eV deeper than measured."}, "notes": ["Each charge's spin was chosen in PBEsol, at a k-point that splits degenerate levels, so a higher one may be the true one. Only the nearest neighbours are listed, so longer bonds may be left out.", "The remaining notes are on the crystal's structure and ground state.", "The gap in r²SCAN is typically 20 to 30% too narrow, by our tests."], "caution": "Some of these results are doubtful; see the notes after them.", "structure": {"cell": {"a": 3.294, "b": 5.771, "c": 5.372}, "sites": [["In", "2a", 0, 0.176, 0], ["Al", "2b", 0.5, 0.3394, 0.4984], ["N", "2a", 0, 0.1893, 0.5937], ["N", "2b", 0.5, 0.3659, 0.1484]], "relaxed_in": "r²SCAN", "starting_structure": "an ordered model of a disordered alloy, made by putting other elements into a structure from the Materials Project or the Crystallography Open Database and relaxing it with the learned potential PET-OMat"}, "values": {"host_band_gap_eV": 2.5, "stable_charges": [0, -1], "further_charges_may_be_stable": true, "transition_levels": [{"charges": "0/-1", "above_valence_band_eV": 1.06, "below_conduction_band_eV": 1.45}]}, "ground_state": {"method": "r²SCAN", "program": "our DFT code", "energy_above_hull_meV_per_atom": 39, "magnetic_order": "none"}, "notes_on_the_results": {"notes": ["Charges from +1 to −1 were calculated, in a supercell of 64 atoms whose images lie 10.3 Å apart. There, at one mean-value k-point, away from Γ, VASP relaxed eight defect structures with PBEsol, and then, with r²SCAN, the best at each charge that the defect held. A relaxation stops, often at its first step in the second functional, once it is predicted to gain under 4 meV more in the first or 8 meV in the second, and that gain is counted. One that runs out of steps may have up to 50 meV left. The size correction (after Kumagai and Oba) uses a static permittivity of 9.6 to 11.0 by axis. Of two sites it is on the one that is lowest at a charge of −1, by 0.45 eV in PBEsol. Its other charges were started only there, and on another site its levels may differ.", "VASP then ran HSE06 on four of the defect's structures and on the perfect cell, with the atoms held. Those are the states that were stable in r²SCAN or might become so, and the hybrid hasn't tested any other charge. The valence-band top is the perfect cell's highest level, moved by r²SCAN's step from its k-point to the true top, and the gap of 2.5 eV is HSE06's by our DFT code.", "A charge of +1 isn't counted, since its last carriers may belong to the host, and stay near the defect only in so small a cell. But it may be a real state of the defect.", "As the Fermi level rises through the gap, the defect's charge seems to go from +1 to 0, then −1. (+1/0) isn't settled, and came out 0.17 eV above the valence-band top and 2.34 eV below the conduction-band bottom. (0/−1) lies 1.06 eV above the valence-band top and 1.45 eV below the conduction-band bottom.", "Counting from the valence-band top, the study from r²SCAN's energies, in the same gap, has (0/−1) at 1.22 eV.", "At a charge of −1, it has 2 Al at 1.96 Å and 2 In at 2.14 to 2.16 Å, where N had 2 Al at 1.93 Å and 2 In at 2.18 Å. At a charge of 0, with one unpaired electron and 47% of the atoms' spin on one C, it has 2 Al at 2.02 Å and 2 In at 2.16 to 2.20 Å, where N had 2 Al at 1.93 Å and 2 In at 2.18 Å. At a charge of +1, with two unpaired electrons and 41% of the atoms' spin on one C, it has 2 Al at 2.05 Å and 2 In at 2.17 to 2.24 Å, where N had 2 Al at 1.93 Å and 2 In at 2.18 Å.", "At a charge of +1, HSE06 leaves a force of 1.3 eV/Å, net of any in the perfect cell, on an atom, so that state might gain up to some tenths of an eV by relaxing.", "HSE06 often makes so wide a gap too narrow, by a few tenths of an eV or, in the widest, by over 2 eV, so levels may lie further from one edge or both than is given, and one just inside the true gap may be missed.", "The remaining notes are on the crystal's structure and ground state.", "Another structure of this formula, one from the Materials Project in space group Pna2_1, lies 26 meV per atom below the crystal."]}, "run_times": {"this_property": ["Our DFT code, r²SCAN single point (8 atoms, 90 k-points): 6 s on 4 vCPUs (AMD EPYC).", "Our DFT code, HSE06 single point with band energies (8 atoms, 108 k-points, bands at 2 k-points): 31 s on 16 vCPUs (AMD EPYC).", "Our DFT code, r²SCAN single point with band energies (8 atoms, 250 k-points, bands at 4 k-points): 8 s on 4 vCPUs (AMD EPYC).", "Our DFT code, r²SCAN DFPT Γ-point phonons, permittivity and Born charges with their ground state (8 atoms, 144 k-points, further k-points of its own for the field's response): 22 s on 16 vCPUs (AMD EPYC).", "pydefect, finite-size charge corrections, 16 runs: 2 to 3 s each on 4 vCPUs (AMD EPYC), summing to 36 s.", "Its runs, timed or not, include those on the perfect crystal, and the semilocal search for the defect's structures."]}}